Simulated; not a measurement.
{"series": "Ions by the loss of OH from Ti(OH)3X, in the gas", "what_changes": "the ligand X", "about": "These values are gathered from the members' own records, and the series may have further members that aren't given here. A pair of members is compared in the methods that have both. The methods disagree on it if two put it in opposite orders, each by more than any stated margin, and it's otherwise too close to tell if one is within that margin. Signs are counted likewise. A percentage is null where the mean size is within the margin. Agreement between methods doesn't show that they're right.", "quantities": [{"quantity": "the threshold at 0 K of dissociative attachment, with the electron on what is lost, in eV", "methods_and_checks": ["A threshold is the least energy that an electron has to bring for the parts at rest, with no barrier or resonance calculated, and a negative one means that the step gives out energy. Single points in PySCF, in a triple-zeta basis with diffuse functions (quadruple zeta for CCSD(T)), on ωB97X-D3(BJ) structures, with a shared spin–orbit shift and, unless the value is vertical, zero-point energy. A member may never have been made. Each ion has the lowest form that any start reached. Other isomers weren't searched for, and may lie lower. Thresholds of attachment aren't checked against measurements."], "members": [{"member": "e⁻ + TiCp(OH)3 → TiCp(OH)2 + OH⁻ (X = Cp)", "ωB97M-V": 2.13, "PBE0-D3(BJ)": 2.28, "r²SCAN-D4": 2.56, "B2GP-PLYP-D3(BJ)": 2.37}, {"member": "e⁻ + TiF(OH)3 → TiF(OH)2 + OH⁻ (X = F)", "ωB97M-V": 2.66, "PBE0-D3(BJ)": 2.83, "r²SCAN-D4": 3.09, "B2GP-PLYP-D3(BJ)": 2.8, "CCSD(T)": 2.81}, {"member": "e⁻ + TiCl(OH)3 → TiCl(OH)2 + OH⁻ (X = Cl)", "ωB97M-V": 2.57, "PBE0-D3(BJ)": 2.75, "r²SCAN-D4": 3.02, "B2GP-PLYP-D3(BJ)": 2.75, "CCSD(T)": 2.76}, {"member": "e⁻ + Ti(NMe2)(OH)3 → Ti(NMe2)(OH)2 + OH⁻ (X = NMe2, dimethylamido)", "ωB97M-V": 2.73, "PBE0-D3(BJ)": 2.88, "r²SCAN-D4": 3.08, "B2GP-PLYP-D3(BJ)": 2.92, "CCSD(T)": 2.92}, {"member": "e⁻ + Ti(OH)4 → Ti(OH)3 + OH⁻ (X = OH, hydroxo)", "ωB97M-V": 2.64, "PBE0-D3(BJ)": 2.81, "r²SCAN-D4": 3.05, "B2GP-PLYP-D3(BJ)": 2.79, "CCSD(T)": 2.8}], "agreement": {"margin": 0.05, "all methods": {"on_each_member's_sign": {"agree": 5, "disagree": 0}, "on_each_pair's_order": {"agree": 5, "disagree": 0, "too_close_to_tell": 5}}, "PBE0-D3(BJ) against ωB97M-V": {"on_each_member's_sign": {"agree": 5, "disagree": 0}, "on_each_pair's_order": {"agree": 8, "disagree": 0, "too_close_to_tell": 2}, "mean_difference": 0.164, "mean_absolute_difference_as_percent_of_the_mean_size": 6.4, "mean_absolute_difference_in_changes_between_members_as_percent_of_their_mean_size": 6.2}, "r²SCAN-D4 against ωB97M-V": {"on_each_member's_sign": {"agree": 5, "disagree": 0}, "on_each_pair's_order": {"agree": 6, "disagree": 0, "too_close_to_tell": 4}, "mean_difference": 0.414, "mean_absolute_difference_as_percent_of_the_mean_size": 16.3, "mean_absolute_difference_in_changes_between_members_as_percent_of_their_mean_size": 17.1}, "B2GP-PLYP-D3(BJ) against ωB97M-V": {"on_each_member's_sign": {"agree": 5, "disagree": 0}, "on_each_pair's_order": {"agree": 7, "disagree": 0, "too_close_to_tell": 3}, "mean_difference": 0.18, "mean_absolute_difference_as_percent_of_the_mean_size": 7.1, "mean_absolute_difference_in_changes_between_members_as_percent_of_their_mean_size": 18.6}, "CCSD(T) against ωB97M-V": {"on_each_member's_sign": {"agree": 4, "disagree": 0}, "on_each_pair's_order": {"agree": 3, "disagree": 0, "too_close_to_tell": 3}, "mean_difference": 0.172, "mean_absolute_difference_as_percent_of_the_mean_size": 6.5, "mean_absolute_difference_in_changes_between_members_as_percent_of_their_mean_size": 30.0}}}, {"quantity": "the threshold at 0 K of dissociative ionisation, in eV", "methods_and_checks": ["A threshold is the least energy that an electron has to bring for the parts at rest, with no barrier or resonance calculated, and a negative one means that the step gives out energy. Single points in PySCF, in a triple-zeta basis with diffuse functions (quadruple zeta for CCSD(T)), on ωB97X-D3(BJ) structures, with a shared spin–orbit shift and, unless the value is vertical, zero-point energy. A member may never have been made. Each ion has the lowest form that any start reached. Other isomers weren't searched for, and may lie lower. The check that follows covers only the members that are marked as within it. On 16 measured thresholds of dissociative ionisation (of halomethanes, three hydrides and three carbonyls), ωB97M-V is off by a mean of 0.25 eV (2.1%), which passes the limit of 3% that was set beforehand, as do its trends."], "members": [{"member": "e⁻ + TiCp(OH)3 → TiCp(OH)2⁺ + OH + 2 e⁻ (X = Cp)", "ωB97M-V": 10.69, "PBE0-D3(BJ)": 10.6, "r²SCAN-D4": 10.75, "B2GP-PLYP-D3(BJ)": 10.69}, {"member": "e⁻ + TiF(OH)3 → TiF(OH)2⁺ + OH + 2 e⁻ (X = F)", "ωB97M-V": 12.43, "PBE0-D3(BJ)": 12.34, "r²SCAN-D4": 12.39, "B2GP-PLYP-D3(BJ)": 12.43, "CCSD(T)": 12.56}, {"member": "e⁻ + TiCl(OH)3 → TiCl(OH)2⁺ + OH + 2 e⁻ (X = Cl)", "ωB97M-V": 12.37, "PBE0-D3(BJ)": 12.27, "r²SCAN-D4": 12.32, "B2GP-PLYP-D3(BJ)": 12.34, "CCSD(T)": 12.47}, {"member": "e⁻ + Ti(NMe2)(OH)3 → Ti(NMe2)(OH)2⁺ + OH + 2 e⁻ (X = NMe2, dimethylamido)", "ωB97M-V": 11.09, "PBE0-D3(BJ)": 10.98, "r²SCAN-D4": 11.05, "B2GP-PLYP-D3(BJ)": 11.01, "CCSD(T)": 11.16}, {"member": "e⁻ + Ti(OH)4 → Ti(OH)3⁺ + OH + 2 e⁻ (X = OH, hydroxo)", "ωB97M-V": 11.81, "PBE0-D3(BJ)": 11.73, "r²SCAN-D4": 11.79, "B2GP-PLYP-D3(BJ)": 11.81, "CCSD(T)": 11.95}], "agreement": {"margin": 0.05, "all methods": {"on_each_member's_sign": {"agree": 5, "disagree": 0}, "on_each_pair's_order": {"agree": 10, "disagree": 0}}, "PBE0-D3(BJ) against ωB97M-V": {"on_each_member's_sign": {"agree": 5, "disagree": 0}, "on_each_pair's_order": {"agree": 10, "disagree": 0}, "mean_difference": -0.094, "mean_absolute_difference_as_percent_of_the_mean_size": 0.8, "mean_absolute_difference_in_changes_between_members_as_percent_of_their_mean_size": 1.5}, "r²SCAN-D4 against ωB97M-V": {"on_each_member's_sign": {"agree": 5, "disagree": 0}, "on_each_pair's_order": {"agree": 10, "disagree": 0}, "mean_difference": -0.018, "mean_absolute_difference_as_percent_of_the_mean_size": 0.4, "mean_absolute_difference_in_changes_between_members_as_percent_of_their_mean_size": 5.0}, "B2GP-PLYP-D3(BJ) against ωB97M-V": {"on_each_member's_sign": {"agree": 5, "disagree": 0}, "on_each_pair's_order": {"agree": 10, "disagree": 0}, "mean_difference": -0.022, "mean_absolute_difference_as_percent_of_the_mean_size": 0.2, "mean_absolute_difference_in_changes_between_members_as_percent_of_their_mean_size": 4.0}, "CCSD(T) against ωB97M-V": {"on_each_member's_sign": {"agree": 4, "disagree": 0}, "on_each_pair's_order": {"agree": 6, "disagree": 0}, "mean_difference": 0.11, "mean_absolute_difference_as_percent_of_the_mean_size": 0.9, "mean_absolute_difference_in_changes_between_members_as_percent_of_their_mean_size": 5.2}}}, {"quantity": "the threshold at 0 K of dissociative attachment, with the electron on what remains, in eV", "methods_and_checks": ["A threshold is the least energy that an electron has to bring for the parts at rest, with no barrier or resonance calculated, and a negative one means that the step gives out energy. Single points in PySCF, in a triple-zeta basis with diffuse functions (quadruple zeta for CCSD(T)), on ωB97X-D3(BJ) structures, with a shared spin–orbit shift and, unless the value is vertical, zero-point energy. A member may never have been made. Each ion has the lowest form that any start reached. Other isomers weren't searched for, and may lie lower. Thresholds of attachment aren't checked against measurements."], "members": [{"member": "e⁻ + TiCp(OH)3 → TiCp(OH)2⁻ + OH (X = Cp)", "note": "The singlet of TiCp(OH)2⁻ lies too close to its triplet to be sure of its spin.", "ωB97M-V": 3.82, "PBE0-D3(BJ)": 3.86, "r²SCAN-D4": 4.18, "B2GP-PLYP-D3(BJ)": 4.2}, {"member": "e⁻ + TiF(OH)3 → TiF(OH)2⁻ + OH (X = F)", "note": "In the reference determinant of CCSD(T), TiF(OH)2⁻ is a mixture of spins (⟨S²⟩ is 0.47, against 0.00 for a pure singlet), which makes CCSD(T) less sure.", "ωB97M-V": 3.96, "PBE0-D3(BJ)": 4.11, "r²SCAN-D4": 4.36, "B2GP-PLYP-D3(BJ)": 4.2, "CCSD(T)": 4.18}, {"member": "e⁻ + TiCl(OH)3 → TiCl(OH)2⁻ + OH (X = Cl)", "note": "ωB97M-V is 0.39 eV from CCSD(T) for this value, so the main value is unsure. CCSD(T) is unsure, since its triples move it by 0.66 eV for this value. Its own record has more doubts.", "ωB97M-V": 3.6, "PBE0-D3(BJ)": 3.67, "r²SCAN-D4": 4.09, "B2GP-PLYP-D3(BJ)": 3.91, "CCSD(T)": 3.99}, {"member": "e⁻ + Ti(NMe2)(OH)3 → Ti(NMe2)(OH)2⁻ + OH (X = NMe2, dimethylamido)", "note": "The methods disagree on the spin of Ti(NMe2)(OH)2⁻: the triplet is lower in PBE0-D3(BJ), by up to 0.04 eV. The relaxed Ti(NMe2)(OH)2⁻ is taken as the singlet in every method.", "ωB97M-V": 4.39, "PBE0-D3(BJ)": 4.5, "r²SCAN-D4": 4.67, "B2GP-PLYP-D3(BJ)": 4.59, "CCSD(T)": 4.5}, {"member": "e⁻ + Ti(OH)4 → Ti(OH)3⁻ + OH (X = OH, hydroxo)", "ωB97M-V": 4.17, "PBE0-D3(BJ)": 4.32, "r²SCAN-D4": 4.54, "B2GP-PLYP-D3(BJ)": 4.34, "CCSD(T)": 4.27}], "agreement": {"margin": 0.05, "all methods": {"on_each_member's_sign": {"agree": 5, "disagree": 0}, "on_each_pair's_order": {"agree": 9, "disagree": 0, "too_close_to_tell": 1}}, "PBE0-D3(BJ) against ωB97M-V": {"on_each_member's_sign": {"agree": 5, "disagree": 0}, "on_each_pair's_order": {"agree": 10, "disagree": 0}, "mean_difference": 0.104, "mean_absolute_difference_as_percent_of_the_mean_size": 2.6, "mean_absolute_difference_in_changes_between_members_as_percent_of_their_mean_size": 15.5}, "r²SCAN-D4 against ωB97M-V": {"on_each_member's_sign": {"agree": 5, "disagree": 0}, "on_each_pair's_order": {"agree": 10, "disagree": 0}, "mean_difference": 0.38, "mean_absolute_difference_as_percent_of_the_mean_size": 9.5, "mean_absolute_difference_in_changes_between_members_as_percent_of_their_mean_size": 23.8}, "B2GP-PLYP-D3(BJ) against ωB97M-V": {"on_each_member's_sign": {"agree": 5, "disagree": 0}, "on_each_pair's_order": {"agree": 9, "disagree": 0, "too_close_to_tell": 1}, "mean_difference": 0.26, "mean_absolute_difference_as_percent_of_the_mean_size": 6.5, "mean_absolute_difference_in_changes_between_members_as_percent_of_their_mean_size": 27.5}, "CCSD(T) against ωB97M-V": {"on_each_member's_sign": {"agree": 4, "disagree": 0}, "on_each_pair's_order": {"agree": 6, "disagree": 0}, "mean_difference": 0.205, "mean_absolute_difference_as_percent_of_the_mean_size": 5.1, "mean_absolute_difference_in_changes_between_members_as_percent_of_their_mean_size": 38.0}}}]}